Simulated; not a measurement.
{"formula": "CsSrNdBr6", "space_group": "P-31c", "property": "band gap", "method": {"name": "HSE06, without phonons or spin–orbit coupling", "program": "our DFT code"}, "notes": ["HSE06's band edges were sought on its k-mesh, at points where the ground state's bands lie at or near their edges, and where its own levels pointed to a narrower gap. So a place that symmetry doesn't fix is usually taken from those bands, and is only rough.", "Real 4f levels can lie within the gap, and absorb light below it.", "Coordinates of k are in the reciprocal axes of the conventional cell.", "The remaining notes are on the crystal's structure and ground state.", "Nd is calculated as trivalent, with its 4f electrons held in the core, so their moment and levels are left out. Its PAW file is pslibrary's, regenerated with an added f projector that was set by agreement with VASP."], "values": {"band_gap_eV": 5.69, "gap_type": "indirect, but nearly direct", "valence_top_at": "near k = (0.3, 0, 0)", "conduction_bottom_at": "near k = (0.24, 0.24, 0.22)", "least_direct_gap_eV": 5.7, "least_direct_gap_at": "near k = (0.2, 0.2, 0)"}, "structure": {"cell": {"a": 7.809, "c": 14.456}, "sites": [["Cs", "2b", 0, 0, 0], ["Sr", "2c", "1/3", "2/3", 0.25], ["Nd", "2d", "2/3", "1/3", 0.25], ["Br", "12i", 0.0132, 0.3928, 0.6318]], "relaxed_in": "r²SCAN+rVV10", "starting_structure": "a calculated one from the Alexandria database"}, "ground_state": {"method": "r²SCAN+rVV10", "program": "our DFT code", "energy_above_hull_meV_per_atom": 69, "band_gap_eV": 4.95, "magnetic_order_without_4f_moments": "none"}, "notes_on_the_results": {"notes": ["At their nearest, the two edges' k-points lie 0.23 Å⁻¹ apart."], "on_the_method": {"known_error": "In our tests on ten ionic halides to which it gave 4 to 6 eV, HSE06 was 1.1 to 2.6 eV narrower than the measured band gap."}}, "run_times": {"this_property": ["Our DFT code, HSE06 single point with band energies (18 atoms, 12 k-points, bands at 5 k-points): 6.7 min on 16 vCPUs (Intel Xeon)."]}}